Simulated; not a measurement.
{"material": "amorphous SiO₂/largely crystalline HfO₂ with an oxide layer of 75% Ca and 25% Nb", "family": "dipole layers between amorphous silica and largely crystalline hafnia", "design": {"dopant": "Nb", "codopant": "Ca", "share": 75}, "added_cations_1e14_per_cm2": {"Ca": 5.44, "Nb": 1.81}, "method": "Learned potentials made this structure. NEP89 quenched the two films, and PET-MAD relaxed them, and then, with every mass set to 25 u, melted the middle of the stack at 5000 K, held it at 3200 K for 4.5 ps, cooled it to 1400 K in 9 ps and then to 100 K, and relaxed it. r²SCAN at 500 eV (PAW, Γ point, dipole correction) then relaxed it for up to 12 steps, towards 0.12 eV/Å. Atoms tagged 0 stayed where the potentials put them, and those tagged 2 moved as one body. The undoped stacks' and crystalline oxides' values were calculated beforehand in the DFT code, with the same PAW files. A threshold shift is the vacuum step of a blank, which is the same stack with a layer of HfO₂, less this stack's.", "check_against_measurements": "This method missed its check: for six elements, differences between mean shifts were 0.32 V off, where 0.25 was allowed and predicting no change gives 0.44. That supports a large change's direction, and not its size. The other quantities are unchecked. No measured shift was compared for Ca. No measured shift was compared for Nb.", "limits": "There is no silicon channel, gate metal or fixed charge, and the layer was put at the interface by hand. The potentials have no explicit long-range electrostatics. PET-MAD's energies favour large dipoles more than r²SCAN's do, so it probably exaggerates differences between layers. The slab's free faces can set its gap. The melt's height is fixed by an assumed volume for each oxide, which the added thickness mostly repeats.", "note": "This is one small glass. Its step scatters from glass to glass by 0.6 to 1.2 V, depending on the layer, so only the mean of many is a prediction. A state's shares are as the DFT code divides it among the atoms, and another division would give other shares.", "zero_of_the_shifts": "The blank only adds HfO₂ to HfO₂, which should shift nothing, yet its vacuum step lies 0.26 ± 0.05 V from that of the stack with no layer, for an unknown cause. So the zero of these shifts is unsure by about that much, and those from the blank were mostly more negative than the measured ones.", "threshold_shift_of_all_cells_V": {"mean": -0.777, "standard_error": 0.077, "cells": 128, "mean_from_the_stack_with_no_layer": -0.513}, "r2SCAN": {"vacuum_step_hafnia_less_silica_eV": -0.991, "slab_gap_eV": 3.674, "highest_filled_state_shares": {"O": 0.96, "Si": 0.03, "Hf": 0.0, "Nb": 0.0, "Ca": 0.01}, "lowest_empty_state_shares": {"O": 0.34, "Si": 0.02, "Hf": 0.03, "Nb": 0.6, "Ca": 0.0}, "threshold_shift_V": -0.025, "largest_force_left_eV_per_angstrom": 0.118, "dopants": {"Ca": {"effective_coordination_number": 5.28, "oxygen_bond_angstrom": 2.373, "share_of_its_oxygens_on_Si": 0.72, "share_of_its_oxygens_on_Hf": 0.44}, "Nb": {"effective_coordination_number": 4.95, "oxygen_bond_angstrom": 1.92, "share_of_its_oxygens_on_Si": 0.4, "share_of_its_oxygens_on_Hf": 0.4}}, "Si_O_Si_bridges": 39, "oxygens_on_one_Si": 18, "O_O_bonds": 0}, "structure_from_the_learned_potentials": {"cell_angstrom": [10.5, 10.5, 29.0], "elements": "O Si O O O Si Si Si Si O O Si O O O O Si O O O O O O Si O Si O O O O O Si O O O O Si O O Si O O Si O Si Si O O O Si Si Si Si O Si Si O Si O O O Si Si O O O O O O O O O O Hf O O O Hf Hf Hf O O O Hf O O O O Hf Hf Hf Hf O Hf Hf O O O O O Hf Hf O O O Hf Hf Hf O O O O O O O Hf O O O O O O O Hf O O Hf Hf Hf O O Hf O O O O Hf O O O O O O Hf Nb O O Ca O O O O O Ca Ca O O Ca O Ca O Nb Ca", "tags": "1001110111111100000110001101011101111010101110000101000111010000011100012222111221212111111121221122212122212222111211122112121221112211221122121111111111111111111", "positions_angstrom": [[5.039, 9.551, 12.637], [4.524, 10.298, 5.895], [1.972, 4.996, 6.441], [2.95, 10.373, 9.718], [2.066, 4.486, 10.983], [2.017, 4.491, 12.666], [3.104, 3.962, 7.011], [0.382, 9.292, 15.357], [4.93, 8.679, 11.295], [0.858, 8.667, 10.334], [7.252, 0.488, 11.813], [2.172, 9.54, 10.877], [0.85, 3.605, 13.367], [7.538, 2.719, 10.264], [4.598, 0.019, 7.533], [3.506, 0.895, 5.232], [0.924, 6.164, 6.906], [7.426, 4.479, 6.288], [9.435, 8.549, 8.605], [2.065, 5.992, 13.253], [5.839, 7.388, 11.179], [1.912, 10.171, 6.837], [0.801, 6.593, 8.476], [9.848, 1.529, 6.239], [1.64, 10.385, 12.118], [8.664, 6.14, 11.491], [3.828, 8.836, 5.671], [9.513, 1.663, 11.838], [4.62, 3.964, 6.344], [9.171, 5.042, 12.483], [5.831, 4.223, 12.327], [10.497, 7.622, 9.42], [3.237, 8.404, 8.19], [4.201, 3.0, 10.635], [8.353, 7.494, 12.357], [9.371, 9.29, 16.018], [4.69, 3.08, 12.217], [7.57, 10.186, 7.488], [8.263, 6.847, 14.963], [2.565, 8.672, 6.715], [8.737, 0.275, 9.809], [9.697, 3.078, 6.646], [7.389, 7.415, 13.772], [4.418, 5.556, 10.759], [5.736, 5.818, 11.762], [2.15, 1.126, 6.115], [9.974, 0.565, 7.552], [9.91, 5.659, 6.522], [6.497, 2.114, 6.875], [3.464, 4.398, 10.126], [7.138, 0.727, 6.305], [8.259, 1.385, 10.907], [8.919, 4.444, 6.994], [8.658, 4.427, 8.613], [4.135, 9.626, 8.818], [7.359, 4.153, 9.534], [5.314, 9.387, 9.86], [0.159, 3.816, 16.444], [6.092, 4.233, 8.49], [3.28, 8.381, 11.348], [2.488, 2.455, 7.011], [8.942, 10.105, 8.371], [6.124, 3.7, 6.947], [1.508, 7.546, 6.232], [8.492, 1.073, 5.46], [7.291, 5.433, 10.67], [5.191, 1.736, 12.923], [9.672, 6.629, 10.363], [3.309, 4.565, 8.476], [6.03, 0.002, 5.359], [0.724, 1.404, 5.382], [3.342, 3.52, 13.062], [3.602, 2.666, 21.95], [5.353, 3.782, 22.231], [0.106, 5.192, 21.75], [5.346, 5.153, 23.7], [1.609, 6.494, 19.464], [5.496, 2.746, 18.454], [7.098, 5.47, 19.533], [7.105, 1.199, 23.341], [7.103, 10.442, 21.759], [5.678, 0.633, 15.366], [1.852, 10.403, 23.713], [2.186, 2.791, 18.234], [7.1, 7.916, 21.942], [6.952, 9.219, 18.04], [1.956, 9.278, 20.081], [0.102, 3.763, 18.174], [1.929, 8.152, 18.27], [3.624, 0.193, 19.68], [0.043, 5.281, 19.695], [8.982, 0.761, 16.057], [3.591, 5.193, 21.75], [8.782, 2.607, 18.595], [8.856, 3.781, 22.234], [8.849, 5.156, 23.701], [9.998, 1.028, 17.848], [5.374, 4.017, 20.07], [8.858, 10.403, 23.711], [5.353, 10.404, 23.714], [5.35, 9.034, 22.241], [3.625, 5.467, 19.584], [3.6, 10.442, 21.757], [5.334, 6.562, 19.939], [0.105, 2.666, 21.952], [3.596, 6.444, 23.335], [1.853, 3.783, 22.238], [10.44, 10.371, 19.58], [0.104, 10.444, 21.753], [0.099, 7.918, 21.945], [5.356, 2.346, 23.761], [1.845, 7.596, 23.765], [8.769, 9.3, 20.169], [4.881, 8.565, 16.184], [3.557, 9.484, 18.077], [3.604, 1.197, 23.341], [8.977, 6.346, 19.222], [7.171, 3.896, 18.207], [6.682, 6.52, 17.855], [1.856, 2.346, 23.768], [5.351, 7.594, 23.763], [1.541, 8.568, 16.245], [9.384, 2.865, 16.014], [7.098, 6.446, 23.33], [1.949, 3.99, 20.003], [7.096, 5.192, 21.746], [5.374, 7.931, 18.302], [8.851, 9.034, 22.237], [0.105, 1.195, 23.341], [8.774, 1.28, 20.02], [0.296, 0.436, 15.009], [7.133, 10.459, 19.582], [7.107, 2.667, 21.947], [8.846, 7.596, 23.762], [8.019, 1.097, 14.309], [0.04, 5.338, 16.096], [1.849, 9.034, 22.238], [3.598, 7.917, 21.951], [7.248, 1.412, 17.837], [3.065, 10.342, 14.88], [1.85, 5.154, 23.712], [8.854, 2.347, 23.768], [5.295, 9.271, 20.059], [0.099, 6.448, 23.335], [4.26, 10.274, 16.231], [3.892, 1.473, 17.687], [8.874, 3.979, 20.151], [1.987, 1.598, 13.814], [7.112, 9.019, 13.98], [1.836, 1.224, 19.422], [5.406, 1.308, 19.818], [3.812, 3.994, 18.125], [6.163, 6.41, 13.31], [10.359, 6.237, 14.115], [9.88, 9.868, 12.402], [1.558, 2.981, 16.318], [3.593, 6.852, 18.069], [2.789, 8.124, 13.798], [0.443, 8.501, 13.939], [8.583, 7.549, 17.226], [0.064, 8.805, 18.385], [6.374, 0.26, 13.535], [9.147, 3.1, 13.49]]}, "structure_after_r2SCAN": {"cell_angstrom": [10.5, 10.5, 29.0], "elements": "O Si O O O Si Si Si Si O O Si O O O O Si O O O O O O Si O Si O O O O O Si O O O O Si O O Si O O Si O Si Si O O O Si Si Si Si O Si Si O Si O O O Si Si O O O O O O O O O O Hf O O O Hf Hf Hf O O O Hf O O O O Hf Hf Hf Hf O Hf Hf O O O O O Hf Hf O O O Hf Hf Hf O O O O O O O Hf O O O O O O O Hf O O Hf Hf Hf O O Hf O O O O Hf O O O O O O Hf Nb O O Ca O O O O O Ca Ca O O Ca O Ca O Nb Ca", "tags": "1001110111111100000110001101011101111010101110000101000111010000011100012222111221212111111121221122212122212222111211122112121221112211221122121111111111111111111", "positions_angstrom": [[5.056, 9.372, 12.582], [4.524, 10.298, 5.895], [1.972, 4.996, 6.441], [2.959, 10.366, 9.708], [1.991, 4.32, 10.927], [1.963, 4.308, 12.604], [3.104, 3.962, 7.011], [0.389, 9.015, 15.098], [4.913, 8.548, 11.214], [0.844, 8.652, 10.323], [7.128, 0.431, 11.697], [2.174, 9.51, 10.848], [0.793, 3.448, 13.324], [7.513, 2.649, 10.188], [4.598, 0.019, 7.533], [3.506, 0.895, 5.232], [0.924, 6.164, 6.906], [7.426, 4.479, 6.288], [9.435, 8.549, 8.605], [2.047, 5.793, 13.202], [5.79, 7.246, 11.055], [1.912, 10.171, 6.837], [0.801, 6.593, 8.476], [9.848, 1.529, 6.239], [1.632, 10.409, 12.036], [8.647, 6.056, 11.436], [3.828, 8.836, 5.671], [9.424, 1.607, 11.835], [4.62, 3.964, 6.344], [9.191, 4.941, 12.388], [5.811, 4.097, 12.278], [10.481, 7.61, 9.414], [3.237, 8.404, 8.19], [4.18, 2.904, 10.571], [8.252, 7.377, 12.288], [9.398, 8.951, 15.801], [4.658, 2.959, 12.16], [7.57, 10.186, 7.488], [8.224, 6.6, 14.829], [2.565, 8.672, 6.715], [8.759, 0.225, 9.821], [9.697, 3.078, 6.646], [7.337, 7.288, 13.709], [4.315, 5.445, 10.823], [5.688, 5.704, 11.725], [2.15, 1.126, 6.115], [9.974, 0.565, 7.552], [9.91, 5.659, 6.522], [6.497, 2.114, 6.875], [3.411, 4.3, 10.11], [7.138, 0.727, 6.305], [8.198, 1.326, 10.876], [8.919, 4.444, 6.994], [8.658, 4.427, 8.613], [4.135, 9.626, 8.818], [7.358, 4.102, 9.51], [5.319, 9.328, 9.83], [0.164, 3.451, 16.239], [6.092, 4.233, 8.49], [3.256, 8.32, 11.28], [2.488, 2.455, 7.011], [8.942, 10.105, 8.371], [6.124, 3.7, 6.947], [1.508, 7.546, 6.232], [8.492, 1.073, 5.46], [7.269, 5.34, 10.658], [5.122, 1.609, 12.88], [9.64, 6.607, 10.327], [3.309, 4.565, 8.476], [6.03, 0.002, 5.359], [0.724, 1.404, 5.382], [3.3, 3.372, 12.994], [3.588, 2.156, 21.649], [5.338, 3.272, 21.93], [0.092, 4.683, 21.448], [5.332, 4.643, 23.399], [1.612, 6.004, 19.168], [5.473, 2.281, 18.139], [7.078, 4.987, 19.242], [7.091, 0.69, 23.04], [7.089, 9.933, 21.458], [5.6, 0.391, 15.268], [1.837, 9.893, 23.412], [2.141, 2.298, 18.005], [7.086, 7.407, 21.641], [6.874, 8.78, 17.703], [1.965, 8.771, 19.778], [0.124, 3.323, 17.954], [1.923, 7.674, 17.977], [3.627, -0.299, 19.402], [0.016, 4.848, 19.422], [8.886, 0.383, 15.874], [3.577, 4.683, 21.449], [8.806, 2.162, 18.323], [8.842, 3.271, 21.933], [8.835, 4.646, 23.4], [10.084, 0.611, 17.592], [5.355, 3.518, 19.765], [8.844, 9.894, 23.41], [5.339, 9.894, 23.413], [5.336, 8.524, 21.94], [3.599, 4.976, 19.283], [3.586, 9.932, 21.456], [5.306, 6.068, 19.632], [0.091, 2.156, 21.651], [3.582, 5.934, 23.034], [1.839, 3.274, 21.937], [10.446, 9.902, 19.288], [0.09, 9.934, 21.452], [0.085, 7.408, 21.644], [5.342, 1.836, 23.46], [1.831, 7.087, 23.464], [8.747, 8.807, 19.847], [4.762, 8.159, 15.804], [3.557, 8.991, 17.804], [3.59, 0.687, 23.04], [8.941, 5.9, 19.001], [7.152, 3.406, 17.921], [6.697, 6.07, 17.578], [1.841, 1.836, 23.467], [5.337, 7.084, 23.462], [1.537, 8.219, 15.968], [9.36, 2.52, 15.87], [7.084, 5.937, 23.029], [1.95, 3.5, 19.732], [7.081, 4.682, 21.444], [5.347, 7.439, 17.997], [8.837, 8.524, 21.936], [0.091, 0.685, 23.04], [8.767, 0.801, 19.725], [0.234, 0.143, 14.751], [7.134, 9.971, 19.282], [7.093, 2.157, 21.646], [8.832, 7.086, 23.461], [7.96, 0.932, 14.174], [0.047, 5.0, 15.988], [1.835, 8.524, 21.937], [3.584, 7.407, 21.65], [7.363, 0.913, 17.482], [2.993, 10.077, 14.712], [1.835, 4.644, 23.411], [8.84, 1.837, 23.467], [5.29, 8.772, 19.765], [0.085, 5.938, 23.034], [4.209, 9.89, 16.011], [3.82, 0.985, 17.474], [8.856, 3.518, 19.86], [1.971, 1.45, 13.785], [7.115, 8.89, 13.963], [1.824, 0.733, 19.208], [5.438, 0.818, 19.472], [3.784, 3.501, 17.838], [6.042, 6.347, 13.256], [10.376, 6.044, 14.037], [9.95, 9.843, 12.308], [1.549, 2.6, 16.068], [3.577, 6.362, 17.754], [2.904, 7.785, 13.774], [0.472, 8.262, 13.671], [8.593, 7.201, 17.046], [0.058, 8.316, 18.118], [6.325, 0.122, 13.432], [9.052, 3.007, 13.462]]}, "run_times": ["melt and quench of 2 cells with the learned potential PET-MAD, 64 runs (163 atoms): 3,437 to 7,328 s each on 4 vCPUs (AMD EPYC).", "r²SCAN relaxation, 128 runs (163 atoms): 124 to 927 s each on 16 vCPUs (AMD EPYC, Intel Xeon).", "HSE06 single point, 4 runs (163 atoms): 582 to 1,084 s each on 16 vCPUs (AMD EPYC, Intel Xeon)."]}